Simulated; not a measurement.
{"property": "XPS core-level shifts at a defect", "host": "α-Al₂O₃", "formula": "Al2O3", "space_group": "R-3c", "defect": "C on a site of O next to an interstitial H", "symbol": "C_O–H_i(+1)", "charge": 1, "series": ["Core-level shifts of C in α-Al₂O₃", "Core-level shifts of the host's atoms around a guest on a site of O next to an interstitial H in α-Al₂O₃"], "method": "Every value is calculated by DFT, and not measured, in the plane-wave PAW program VASP 6.6.1. The cell has 190 sites, on a lattice from r²SCAN in our DFT code, with one mean-value k-point, a cutoff of 410 eV and the PAW files Al_GW, C, H and O. The start is the lowest state of this charge in an earlier search of many sites, shapes and spins, in r²SCAN and HSE06. Its relaxation is in the meta-GGA r²SCAN, as a closed shell. That state's bonds, charges and core levels are used to choose at most three atoms, within 5.5 Å of the defect. On that structure, r²SCAN, the screened hybrid HSE06 and the GGA PBEsol give each one's binding energy as the difference of two total energies (ΔSCF), without and with a whole core hole. Its electron leaves the cell, the valence electrons relax, and the atoms and the other core electrons are held. The hole has no spin, and there is no spin–orbit coupling. Such an energy holds a constant of the PAW file, so only its shift is given, from a reference in the same supercell. Our own code aligns each cell with the perfect one by its far atoms' core levels, and takes out the potential of a charged defect's images, as Kumagai and Oba's point charges (Phys. Rev. B 89, 195205) in the crystal's calculated static permittivity. Bader charges are from critic2, with the smooth valence density summed in the whole density's basins, so they can differ from all-electron ones. The warm-ups start from neutral atoms' density, which in a charged cell draws a harmless warning from VASP's mixer (BRMIX).", "definitions": "A positive shift is to a higher binding energy. It's that between two peaks of one sample, with one Fermi level, in the limit of few defects. A defect that moves the Fermi level also moves all the peaks together, which isn't counted. A charged defect's own potential is counted, with no screening by free carriers or by a nearby defect of the other sign. The initial-state part is from the Kohn–Sham core level in the ground state, and the screening part is the rest, which is negative where the electrons screen the hole better than at the reference. The final state is the one that an SCF with a closed shell reached, and there are no satellites, widths or intensities. Few atoms lie beside a dilute defect, so a shift doesn't show that its peak could be seen. A small v is a vacancy.", "lab_check": "This method missed its lab check, whose mark was a mean miss of 25%. On 36 shifts of a host's atom with one or two known bonds changed, r²SCAN's mean miss was 0.63 eV, or 56% of the measured shifts' mean size (59% in HSE06 and 52% in PBEsol). Of the 34 that were measured at 0.3 eV or more, it gave 33 the right sign and 1 almost no shift, but it gave the smaller shift of Si–H in silicon the wrong sign. All are lines of O, C, Si, Ge or As, so no metal's line was checked, and none was measured at a lone defect in a bulk crystal. They are of the same bond at a surface, at an interface or in a film, where its strain, screening and charge differ. Our shift was too large in 13 of the 14 where our defect was charged (mostly O–H), and too small in 15 of the 22 where it was neutral. On 6 shifts between two forms of a guest, mostly in heavily doped or implanted samples, r²SCAN's mean miss was 2.55 eV (89%), with every sign right. Most of that miss is from two shifts in SiO₂ between forms of opposite charge, which it made about 2.5 times too large.", "known_error": "In our tests in r²SCAN, a cell about twice as large moved 35 shifts at 16 charged defects by a mean 0.02 eV (1.5% of their mean size) and at most 0.08, and 12 shifts at 6 neutral ones by a mean 0.04 eV (6%) and at most 0.15, at a deep defect in silicon. A cutoff of 600 eV with harder PAW files for the light elements moved 20 shifts by a mean 0.01 eV (0.7%). Like atoms' core levels in the perfect cells differ by up to 0.04 eV, and mostly by under 0.01, so a shift of under 0.1 eV means little. Searching 61 defects again, with three times the random moves, found a lower state at 7 of their 183 stable charges (4%).", "notes": ["H has no core level.", "In our tests on a few gas molecules, the frozen core of this PAW file for Al put two Al 2p shifts a mean 0.15 eV (12%) off all-electron ΔSCF's in PySCF."], "lines": [{"line": "C 1s", "atom": "C2", "which": "the defect's own C", "neighbours_in_r²SCAN": "1 H at 1.08 Å, 1 O at 1.71 Å and 4 Al at 1.99 to 2.22 Å", "Bader_charge_in_r²SCAN_e": -1.2, "against": "the line of C_Al(+1) in the same crystal", "note": "With the hole in the reference the lowest empty level lies only 0.16 eV in r²SCAN and 0.14 eV in PBEsol above the highest filled one, at this k-point. So some charge may have fallen towards that hole, or another final state may lie close by, and this shift is less sure.", "shift_eV": {"r²SCAN": -7.12, "HSE06": -7.35, "PBEsol": -6.56}, "agreement_between_methods": "The three methods agree on the sign. They span 0.79 eV, or 11% of their mean size.", "parts_in_r²SCAN_eV": {"initial_state": -6.79, "screening": -0.33}, "alignment_and_images_included_in_r²SCAN_eV": 0.05, "reference_sites_in_r²SCAN": [{"neighbours": "3 O at 1.30 Å", "Bader_charge_e": 2.31}]}, {"line": "Al 2p", "atom": "Al5", "which": "the Al whose bonds the defect changes most, or one of several such, which is on or near a site of its own, 1.9 Å from the nearest part of the defect", "neighbours_in_r²SCAN": "5 O at 1.83 to 2.01 Å, 1 H at 1.89 Å and 1 C at 2.10 Å", "Bader_charge_in_r²SCAN_e": 2.48, "against": "the line of Al in the perfect crystal", "shift_eV": {"r²SCAN": 0.12, "HSE06": 0.14, "PBEsol": 0.11}, "agreement_between_methods": "The three methods agree on the sign. They span 0.03 eV, or 24% of their mean size.", "parts_in_r²SCAN_eV": {"initial_state": 0.32, "screening": -0.2}, "alignment_and_images_included_in_r²SCAN_eV": 0.34, "reference_sites_in_r²SCAN": [{"neighbours": "6 O at 1.86 to 1.97 Å", "Bader_charge_e": 2.51}]}, {"line": "O 1s", "atom": "O3", "which": "the O whose bonds the defect changes most, or one of several such, which is on or near a site of its own, 1.7 Å from the nearest part of the defect", "neighbours_in_r²SCAN": "1 C at 1.71 Å and 3 Al at 1.84 to 2.04 Å", "Bader_charge_in_r²SCAN_e": -1.37, "against": "the line of O in the perfect crystal", "shift_eV": {"r²SCAN": 1.33, "HSE06": 1.38, "PBEsol": 1.37}, "agreement_between_methods": "The three methods agree on the sign. They span 0.05 eV, or 4% of their mean size.", "parts_in_r²SCAN_eV": {"initial_state": 2.03, "screening": -0.7}, "alignment_and_images_included_in_r²SCAN_eV": 0.34, "reference_sites_in_r²SCAN": [{"neighbours": "4 Al at 1.86 to 1.97 Å", "Bader_charge_e": -1.67}]}], "structure_in_r²SCAN": {"shape": "One H lies between the sites, with 1 C at 1.08 Å, 4 O at 1.87 to 2.20 Å and 2 Al at 1.89 to 1.90 Å. One C lies 0.40 Å from a 4-fold site of O, with 1 H at 1.08 Å, 1 O at 1.71 Å and 4 Al at 1.99 to 2.22 Å. Those two atoms are 1.08 Å apart. Of the host's other atoms, these have drawn apart: O–Al from 1.97 to 2.77 Å.", "largest_force_eV_per_Å": 0.02, "triplet_above_the_closed_shell_at_this_structure_and_k_point_eV": 3.56, "nearest_and_most_shifted_atoms": {"columns": "atom, x, y and z (Å from the defect's middle), Bader charge (e), and initial-state shift (eV; Al 2p, C 1s and O 1s) from its own site in the perfect crystal, or for one of the defect's own atoms from its reference", "rows": ["H1 -0.242 0.470 -0.103 +0.09 –", "C2 0.242 -0.470 0.103 -1.20 -6.79", "O3 1.265 -0.453 -1.266 -1.37 +2.03", "O4 -0.154 2.258 0.422 -1.67 +0.24", "Al5 -1.736 -0.589 -0.584 +2.48 +0.32", "Al6 0.887 0.933 1.355 +2.48 -0.02", "O7 -1.010 0.761 -1.878 -1.67 +0.24", "Al8 0.597 -2.140 -0.962 +2.49 +0.28", "O9 -2.343 0.921 0.354 -1.67 +0.38", "Al10 0.843 -1.886 1.707 +2.50 +0.37", "Al11 -1.663 2.230 -0.958 +2.51 +0.31", "O12 2.244 -1.985 0.426 -1.66 +0.11", "O13 -0.660 0.823 2.530 -1.67 +0.44", "O14 -0.973 -1.866 -1.854 -1.68 +0.37", "Al15 0.673 0.859 -2.611 +2.51 +0.61", "O16 2.491 0.986 0.453 -1.67 +0.24", "O17 1.470 -3.448 -1.800 -1.67 +0.53", "O18 3.788 0.668 -1.783 -1.67 +0.57", "O19 3.763 -1.779 -1.779 -1.68 +0.66", "Al20 3.253 -0.558 -3.189 +2.49 +0.55", "O21 2.194 0.776 -3.868 -1.67 +0.63", "O22 2.376 -2.003 -3.898 -1.67 +0.51"]}, "references": {"C_Al(+1)": "One C lies 0.86 Å from a 6-fold site of Al, with 3 O at 1.30 Å."}, "primitive_cell_Å": ["-4.7596 0.0000 0.0000", "2.3798 -4.1219 0.0000", "-2.3798 1.3740 4.3321"], "supercell_matrix": [[-2, -3, -1], [0, 2, -1], [3, 0, -1]], "nearest_image_Å": 12.7}, "run_times": ["r²SCAN relaxation in VASP, with core levels and a triplet's single point, 2 runs (190 to 191 atoms): 694 to 759 s each on 16 vCPUs (AMD EPYC).", "r²SCAN relaxation of the perfect cell in VASP, with core levels and Bader charges (190 atoms): 284 s on 16 vCPUs (AMD EPYC).", "r²SCAN single point in VASP, and its Bader charges in critic2, 3 runs (190 to 191 atoms): 224 to 241 s each on 16 vCPUs (AMD EPYC).", "r²SCAN single points without a core hole and with each, in VASP, from a semilocal warm-up, 4 runs (190 to 191 atoms): 305 to 590 s each on 16 vCPUs (AMD EPYC).", "HSE06 single point without a core hole, in VASP, from a semilocal warm-up, 3 runs (190 to 191 atoms): 965 to 1,161 s each on 16 vCPUs (AMD EPYC).", "HSE06 single point with a core hole, in VASP, from a semilocal warm-up, 6 runs (190 to 191 atoms): 796 to 1,529 s each on 16 vCPUs (AMD EPYC, Intel Xeon).", "PBEsol single points without a core hole and with each, in VASP, from a semilocal warm-up, 4 runs (190 to 191 atoms): 150 to 331 s each on 16 vCPUs (AMD EPYC, Intel Xeon).", "PBEsol single point without a core hole, in VASP, from a semilocal warm-up (190 atoms): 63 s on 16 vCPUs (Intel Xeon)."]}